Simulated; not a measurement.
{"formula": "RuNb3S6", "space_group": "P6_322", "property": "relaxed structure and formation energy", "method": {"name": "r²SCAN", "program": "dft", "known_error": "On compounds other than oxides and halides in our tests, it missed measured formation enthalpies by 0.06 eV per atom and volumes by 1.6% on average. Its competing phases and elements may have used any of our builds. Put on one zero, their energies agreed within 0.13 meV per atom in nine of ten, but about one magnetic run in fifty ended in another state."}, "notes": ["A learned potential took the relaxation's first steps, and DFT finished it. No distortion of lower symmetry was looked for, except any that an order of spins or orbitals brings, so the crystal may be unstable against one.", "The hull is built from a list of measured and predicted phases of these elements, in the same method. Most of those were relaxed by a learned potential and then loosely by DFT, which in a few left the potential's cell as it was.", "In our tests the cohesive energies of 22 transition metals missed by 0.4 eV per atom on average, and a compound carries its elements' errors in proportion.", "A label such as Nb1 counts that element's sites, in the structure's order.", "The formation energy is relative to hcp Ru, bcc Nb and orthorhombic S₈.", "Our list of phases has no other structure of this formula, so none was compared."], "caution": "Some of these results are doubtful; see the notes after them.", "structure": {"cell": {"a": 5.789, "c": 11.918}, "sites": [["Ru", "2c", "1/3", "2/3", 0.25], ["Nb", "2a", 0, 0, 0], ["Nb", "4f", "1/3", "2/3", 0.5029], ["S", "12i", 0.002, 0.3342, 0.3688]], "relaxed_in": "r²SCAN", "before_relaxation": {"source": "a calculated one from the Open Quantum Materials Database", "space_group": "P6_322", "cell": {"a": 5.794, "c": 11.956}, "sites": [["Ru", "2c", "1/3", "2/3", 0.25], ["Nb", "2a", 0, 0, 0], ["Nb", "4f", "1/3", "2/3", 0.5026], ["S", "12i", 0.0005, 0.3329, 0.368]]}}, "values": {"formation_energy_eV_per_atom": -1.193, "energy_above_hull_meV_per_atom": 0, "cohesive_energy_eV_per_atom": 5.52, "band_gap_eV": 0.0, "states_at_fermi_level_per_eV_per_atom": 0.26, "unenhanced_sommerfeld_coefficient_mJ_per_K2_per_mol_of_atoms": 0.6, "density_g_per_cm3": 5.49, "volume_Å3_per_atom": 17.3, "magnetic_order": "antiferromagnetic", "kind_of_order_is_decided_in_this_method": true, "net_moment_μB_per_formula_unit": 0.0, "dimensions_of_bonding": 3, "is_polar": false, "nearest_neighbours_Å": {"Ru–S": 2.39, "Nb–S": 2.47}, "neighbours": {"Ru": "6 S at 2.39 Å and 2 Nb at 3.01 Å [RuS₆ octahedron]", "Nb1": "6 S at 2.48 Å and 6 Nb at 3.34 Å [NbS₆ trigonal prism]", "Nb2": "6 S (3 at 2.47 and 3 at 2.50 Å), 1 Ru at 3.01 Å and 6 Nb at 3.34 Å [NbS₆ trigonal prism]", "S": "1 Ru at 2.39 Å and 3 Nb (1 at 2.47, 1 at 2.48 and 1 at 2.50 Å)"}, "lowest_mixture_of_other_formulas": [{"formula": "RuNb4S8", "space_group": "P6_3/mmc", "share_of_atoms": 0.975, "formation_energy_eV_per_atom": -1.221, "structure_is_by_analogy": true}, {"formula": "Ru", "share_of_atoms": 0.025}], "energy_above_that_mixture_meV_per_atom": -2}, "notes_on_the_results": {"notes": ["The states at the Fermi level are averaged over about 0.1 eV. Its bands overlap so little that this average may be what gives it most of them, so they and the Sommerfeld coefficient are only rough.", "Through its 6 S, Ru shares faces with 2 Nb, and corners with 12 Nb. Through its 6 S, Nb1 shares edges with 6 Nb, and corners with 6 Ru. Through its 6 S, Nb2 shares a face with 1 Ru, edges with 6 Nb, and corners with 3 Ru.", "The relaxed crystal is itself among the listed phases, one built by analogy with a form of FeNb₃S₆.", "Only some starts reach its moments, and DFT often gives such a metal moments that the real one lacks, so this one's may not be real.", "It has no gap, as the valence and conduction bands overlap, by at least 0.09 eV."]}, "run_times": {"relaxation_and_ground_state": ["The learned potential PET-MAD, first guess at the structure, which DFT may not use (20 atoms): 11 s on 4 vCPUs (AMD EPYC).", "r²SCAN single point, 4 runs (20 atoms): from 20 s (32 k-points, spin-polarised) to 23 s (75 k-points, spin-polarised, light settings) on 4 vCPUs (AMD EPYC), summing to 84 s.", "r²SCAN single point, 12 runs: from 11 s (20 atoms, 405 k-points) to 73 s (40 atoms, 96 k-points, spin-polarised, light settings) on 16 vCPUs (AMD EPYC), summing to 6.8 min.", "r²SCAN relaxation, 4 runs (20 atoms, spin-polarised): from 36 s (196 k-points, 6 steps) to 96 s (147 k-points, 6 steps) on 16 vCPUs (AMD EPYC), summing to 3.8 min.", "r²SCAN single point with band energies, 3 runs (20 atoms, 405 k-points, spin-polarised): from 44 s (bands at 27 k-points) to 64 s (bands at 100 k-points) on 16 vCPUs (AMD EPYC), summing to 2.5 min.", "Together these used 3.6 vCPU-hours."]}}